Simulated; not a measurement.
{"formula": "SrZn2AlSn", "space_group": "I4mm", "property": "plasma frequency and Fermi velocity", "method": {"name": "r²SCAN", "program": "The DFT code and BoltzTraP2 26.3.1", "known_error": "In our tests on 28 metals, its plasma frequencies missed the measured ones by 13% in the median and were mostly too high, most of all in the magnets Fe and FeSn, at 1.7 and 2.6 times the measured."}, "notes": ["BoltzTraP2 interpolated the bands from 180 irreducible k-points. The sums over the Fermi surface are at 300 K, without spin–orbit coupling. The plasma frequency is Drude's, unscreened. All electrons are taken to have one mean free path λ, which isn't calculated. Correlations that make electrons heavier are left out."], "structure": {"cell": {"a": 4.457, "c": 11.346}, "sites": [["Sr", "2a", 0, 0, 0], ["Zn", "4b", 0, 0.5, 0.235], ["Al", "2a", 0, 0, 0.6177], ["Sn", "2a", 0, 0, 0.3773]], "relaxed_in": "r²SCAN", "starting_structure": "a calculated one from the Open Quantum Materials Database"}, "values": {"plasma_frequency_eV": 4.57, "rms_fermi_velocity_1e5_m_per_s": 8.73, "resistivity_times_mean_free_path_1e-16_ohm_m2": 21.7, "lowest_plasma_frequency_eV": 3.41, "highest_plasma_frequency_eV": 5.05, "resistivity_times_mean_free_path_along_best_axis_1e-16_ohm_m2": 18.6, "resistivity_times_mean_free_path_along_worst_axis_1e-16_ohm_m2": 32.5}, "ground_state": {"method": "r²SCAN", "program": "dft", "energy_above_hull_meV_per_atom": 39, "magnetic_order": "none"}, "notes_on_the_results": {"notes": ["The plasma frequency is 5.05 eV in the ab plane and 3.41 along c, with a root mean square of 4.57. On their own k-mesh, these sums have 0.24 states per eV and atom at the Fermi level.", "The resistivity times λ is 18.6 × 10⁻¹⁶ Ω m² in the ab plane and 32.5 along c, with a harmonic mean of 21.7."]}, "run_times": {"this_property": ["r²SCAN single point with band energies, 3 runs (5 atoms, 400 k-points): from 12 s (bands at 87 k-points) to 23 s (bands at 320 k-points) on 4 vCPUs (AMD EPYC), summing to 49 s.", "BoltzTraP2, band interpolation and Boltzmann transport, 2 runs (5 atoms, 3 bands): 8 s (87 irreducible k-points) and 10 s (180 irreducible k-points) on 4 vCPUs (AMD EPYC).", "Together these used 4.5 vCPU-minutes."]}}